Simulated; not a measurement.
{"material": "C2/c Cu₆Sn₅(001) on Pm-3m TbMg(110)", "family": "joints between two conductors", "design": {"substrate": "TbMg", "film": "Cu6Sn5", "fit": 1}, "method": "One abrupt interface between two stoichiometric slabs in vacuum, at 0 K, with the film strained to the substrate. Indices are on the axes of each space group's standard setting. Each crystal was relaxed beforehand in r²SCAN+rVV10 in VASP. The learned potential PET-MAD ranked its faces and endings, and with D3 chose the arrangement, and but for magnetic metals and some other magnets set the film's thinning and inner displacements and each slab's far face, which DFT holds as they are. r²SCAN+rVV10 in our DFT code (PAW, 480 eV, dipole correction) relaxed up to 6 Å on each side of the interface, and the same atoms of each slab alone, for up to three pairs of endings. The values are those of the pair with the highest work of separation less the cost of its two cuts, which is the potential's less what the bare slabs gain in DFT.", "check_against_measurements": {"summary": "The works were compared with published values for 30 pairs. The 6 pairs of solid elements, whose values rest on estimated surface energies, were 0.27 J/m² off (root mean square), but the 24 of a metal on a carbide, nitride or boride, mostly measured as liquid drops and then raised by 28% (the median by which the solid metals' calculated surface energies exceed their liquids' measured surface tensions), were 1.3 J/m² too high on average, and their differences hardly beat predicting none (1.15 against 1.26 J/m²). The work functions of 41 faces, nearly all of elements, were 0.31 eV off, and 0.11 eV too low on average. Works between other compounds, and the distance, are unchecked. About a fifth of the library was added after this comparison: most of its magnets, ordered alloys and semimetals, every crystal of over 24 atoms, and those with Pr, Nd or a noble gas.", "properties": {"work of separation": {"bar": "missed, with an error in a change of 1.18 J/m², against a bar of 0.45 and 1.44 for predicting no change", "least_change_taken_as_resolved": "1.45 J/m²"}, "contact potential": {"bar": "missed, with an error in a change of 0.41 eV, against a bar of 0.30 and 0.82 for predicting no change", "least_change_taken_as_resolved": "0.45 eV"}}}, "known_limit": "Where our DFT code holds a lanthanide's 4f shell in the core, it uses pslibrary's PAW files with an added f projector. That projector was set by agreement with VASP, so a repeat in VASP isn't wholly independent.", "warnings": ["The 4f electrons of Tb are held in the core, as for a trivalent atom, by pslibrary's PAW files with an added f projector that was set by agreement with VASP.", "Nothing tests how far the two crystals would react in time, or whether this interface could be grown. Other faces, endings or oxygen contents can give very different values."], "caution": "Some of these results are doubtful; see the notes after them.", "substrate": {"formula": "TbMg", "space_group": "Pm-3m", "lattice_lengths_A": [3.788, 3.788, 3.788], "face": "(110)", "cells_in_the_ending": 1, "outer_planes_before_relaxing": "TbMg, TbMg at 2.7 Å", "on_the_relaxed_bare_face": "each element's outermost atom lies at a depth of 0.0 Å for Mg and 0.2 Å for Tb", "bare_work_function_eV": 3.68}, "film": {"formula": "Cu6Sn5", "space_group": "C2/c", "lattice_lengths_A": [10.944, 7.237, 9.824], "face": "(001)", "cells_in_the_ending": 1, "outer_planes_before_relaxing": "Cu, Sn at 0.3 Å, Cu at 0.9 Å, CuSn at 1.4 Å", "on_the_relaxed_bare_face": "each element's outermost atom lies at a depth of 0.0 Å for Sn and 0.1 Å for Cu", "note": "The lattice lengths are the unstrained crystal's, and the bare levels the strained film's.", "bare_work_function_eV": 4.51}, "fit": "1 cell of Cu₆Sn₅(001) on 2 of TbMg(110), with [110] along [1-11], in 40.6 Å² and 53 atoms; the film is strained by +4.7% and −2.1% in the plane and −1.3% along its normal", "values": {"work_of_separation_J_per_m2": 2.55, "shortest_distance_across_A": 2.51, "contact_potential_eV": 0.82}, "standard_errors": {}, "definitions": {"work_of_separation_J_per_m2": "The energy to part the interface into two relaxed slabs, with the film still strained.", "shortest_distance_across_A": "The shortest distance between an atom of the substrate and one of the film.", "contact_potential_eV": "The film's work function less the substrate's, on the bare faces that join."}, "search": ["the learned potential PET-MAD, with D3's dispersion, relaxed 30 placings of 3 pairs of endings, and has a work of separation of 2.58 J/m² for this one", "TbMg ends, before relaxing and in one cell of its face, in TbMg, TbMg at 2.7 Å", "Cu₆Sn₅ ends, before relaxing and in one cell of its face, in Cu, Sn at 0.3 Å, Cu at 0.9 Å, CuSn at 1.4 Å", "the potential has no spin, and was given Y in place of Tb"], "other_endings": ["in the same DFT with Cu₆Sn₅ ending in Cu, CuSn at 0.9 Å, Sn at 1.3 Å, Cu at 2.1 Å, which ranks 0.12 J/m² behind: contact potential +0.74 eV and work of separation 2.47 J/m², with a bare work function of 4.42 eV for Cu₆Sn₅ and Cu–Mg nearest across (its joined cell's furthest atom, of Cu, moved 0.65 Å)", "in the same DFT with Cu₆Sn₅ ending in CuSn, Sn at 0.6 Å, Cu at 1.3 Å, Sn at 1.7 Å, which ranks 0.13 J/m² behind: contact potential +0.83 eV and work of separation 2.42 J/m², with a bare work function of 4.52 eV for Cu₆Sn₅ and Cu–Mg nearest across (its joined cell's furthest atom, of Tb, moved 0.61 Å)"], "bonding": "shortest distance across 2.51 Å (Cu–Mg, the film's atom first); contacts within 1.17 times their covalent radii and 0.7 Å of both atoms' shortest: Cu–Mg 12.3 per nm² at 2.51–3.17 Å, Cu–Tb 14.8 per nm² at 2.81–3.10 Å, Sn–Tb 7.4 per nm² at 2.93–3.32 Å, Sn–Mg 4.9 per nm² at 3.11–3.17 Å", "structure": {"cell_A": [[3.788, 5.358, 0.0], [-3.788, 5.358, 0.0], [0.0, 0.0, 40.32]], "symbols": "Tb Mg Tb Mg Tb Mg Tb Mg Tb Mg Tb Mg Tb Mg Tb Mg Tb Mg Tb Mg Sn Cu Sn Cu Sn Cu Cu Sn Cu Sn Cu Sn Cu Sn Cu Sn Cu Cu Sn Cu Sn Cu Sn Cu Sn Cu Sn Cu Cu Sn Cu Sn Cu", "substrate_atoms": 20, "positions_from_the_learned_potential_A": [[-0.0, 10.7, 7.48], [-1.9, 8.03, 7.32], [-0.0, 2.68, 10.0], [-1.89, 5.36, 10.08], [0.0, 0.0, 12.72], [1.89, 2.68, 12.72], [-0.04, 2.6, 15.43], [-1.65, 5.42, 15.5], [3.63, 5.39, 17.72], [-1.61, 7.62, 17.8], [-0.0, 5.35, 7.48], [1.89, 8.03, 7.32], [-0.0, 8.04, 10.0], [1.89, 5.36, 10.08], [0.0, 5.36, 12.72], [1.89, 8.04, 12.72], [0.1, 8.14, 15.31], [1.64, 5.31, 15.38], [0.15, 4.86, 18.72], [1.61, 7.9, 18.41], [-2.61, 4.88, 33.0], [2.63, 3.76, 32.54], [0.09, 2.56, 32.66], [-1.2, 6.77, 31.75], [1.36, 5.83, 31.64], [-0.99, 4.45, 30.86], [1.35, 3.33, 30.41], [0.33, 8.62, 30.42], [-1.0, 2.15, 30.02], [-2.5, 6.19, 29.46], [2.56, 5.19, 29.14], [0.07, 4.17, 28.34], [-1.23, 8.28, 28.1], [1.28, 7.09, 27.83], [-1.27, 6.04, 27.05], [0.0, 10.38, 26.73], [-1.42, 3.71, 26.15], [-0.02, 7.92, 25.7], [1.05, 2.57, 25.7], [2.36, 6.77, 25.26], [0.06, 5.44, 24.71], [2.56, 4.48, 24.28], [1.26, 8.73, 23.62], [-1.27, 7.53, 23.41], [0.07, 1.06, 22.89], [-1.18, 5.26, 22.42], [1.21, 4.03, 21.93], [-1.19, 2.96, 21.38], [0.46, 2.23, 19.71], [0.13, 7.14, 21.09], [2.45, 6.03, 20.41], [-2.6, 4.96, 20.29], [-1.13, 9.01, 19.81]], "relaxed_positions_A": [[-0.0, 10.7, 7.48], [-1.9, 8.03, 7.32], [-0.0, 2.68, 10.0], [-1.89, 5.36, 10.08], [0.0, 0.0, 12.72], [1.89, 2.68, 12.72], [-0.02, 2.58, 15.44], [-1.65, 5.39, 15.51], [3.61, 5.39, 17.74], [-1.62, 7.6, 17.86], [-0.0, 5.35, 7.48], [1.89, 8.03, 7.32], [-0.0, 8.04, 10.0], [1.89, 5.36, 10.08], [0.0, 5.36, 12.72], [1.89, 8.04, 12.72], [0.1, 8.1, 15.33], [1.66, 5.28, 15.36], [0.18, 4.87, 18.7], [1.62, 7.92, 18.44], [-2.61, 4.9, 33.06], [2.63, 3.78, 32.61], [0.09, 2.58, 32.73], [-1.2, 6.79, 31.81], [1.36, 5.85, 31.71], [-0.99, 4.47, 30.93], [1.36, 3.35, 30.48], [0.33, 8.64, 30.49], [-1.0, 2.17, 30.09], [-2.5, 6.21, 29.53], [2.57, 5.2, 29.21], [0.07, 4.19, 28.41], [-1.23, 8.3, 28.16], [1.28, 7.1, 27.89], [-1.26, 6.06, 27.12], [0.0, 10.39, 26.8], [-1.42, 3.72, 26.22], [-0.02, 7.94, 25.77], [1.05, 2.58, 25.77], [2.37, 6.79, 25.32], [0.05, 5.46, 24.75], [2.57, 4.49, 24.34], [1.26, 8.73, 23.69], [-1.28, 7.54, 23.45], [0.06, 1.04, 22.92], [-1.18, 5.27, 22.46], [1.21, 4.04, 21.96], [-1.21, 2.98, 21.43], [0.41, 2.26, 19.73], [0.13, 7.14, 21.12], [2.45, 6.04, 20.47], [-2.56, 5.03, 20.29], [-1.1, 9.03, 19.86]], "largest_force_eV_per_A": 0.015}, "notes_on_the_results": {"warnings": ["The joined cell has rearranged, moving an atom of Cu in Cu₆Sn₅ by 1.6 Å, and another search could end elsewhere."]}, "run_times": ["structure search with the learned potential PET-MAD and D3 (53 atoms): 176 s on 16 vCPUs (AMD EPYC).", "r²SCAN+rVV10 relaxation of a slab in our DFT code, 7 runs (20 to 53 atoms): 48 to 244 s each on 16 vCPUs (AMD EPYC, Intel Xeon).", "r²SCAN+rVV10 single point of a slab in our DFT code, 7 runs (20 to 53 atoms): 20 to 338 s each on 16 vCPUs (AMD EPYC, Intel Xeon)."]}